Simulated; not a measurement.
{"material": "amorphous Si₅₀Bi₃₉Hf₁₁ oxide", "nominal_atomic_percent": {"Bi": 13.9, "Hf": 3.92, "O": 64.35, "Si": 17.83}, "how_its_cells_were_made": "The learned potential PET-MAD-S 1.6 cooled 6 melts of about 101 atoms (starting temperature 3900 to 4300 K) at 85 to 95 K/ps, with its pressure corrected to DFT's, to 45% of their starting temperature, and then to 300 K in a few ps. VASP, in r²SCAN+rVV10 without spin, then relaxed each glass's atoms and volume at 0 K. Springs kept the hot anions from pairing. So fast a quench leaves more disorder than a real glass has, and the composition may really crystallise or unmix.", "cells": 6, "density": {"method": "The volume that VASP's r²SCAN+rVV10 gave after the learned potential's quench.", "known_error": "It was 4% from the measured density (root mean square) in 45 oxide glasses and dense films.", "g_per_cm3": 5.85}, "thermal_conductivity": {"method": "Calculated by the harmonic theory of Allen and Feldman, in r²SCAN+rVV10 without spin, by our plane-wave PAW DFT code. That relaxed each cell's atoms again at its volume, to 0.003 eV/Å, and found its force constants by perturbation theory, at 500 eV and Γ. They were interpolated to 4×4×4 wavevectors, with the long-ranged forces of the Born charges. A mode's diffusivity sums its couplings to the others by the heat flux, and we gave that sum's delta function a Gaussian's standard deviation of 1.2 meV, which is four spacings of the lower half of the modes. The modes have Bose–Einstein statistics, and the structure is frozen at every temperature. Anharmonicity, the long free paths of sound waves, any electrons' heat and a film's interfaces are left out.", "known_error": "It usually reads low, and it failed its check on films. For about 55 bulk oxide glasses at room temperature, it gave a median 0.8 of the measured value, and 0.65 to 1.1 for eight in ten. About a quarter of those were measured as diffusivities, which we multiplied by our own heat capacities. For 19 oxide and nitride films the median was 0.8 too, but that range was 0.5 to 1.6, and it predicted the changes between one laboratory's films no better than assuming none. In–Zn and In–Ga–Zn oxides read 0.45 to 0.75, and no oxide of Hf or Zr could be checked. Other temperatures are nearly unchecked, and the cold values can be much lower still, as Si₃N₄'s was at 100 K.", "numerical_tests": "In tests on three to fourteen oxide cells each, other k-points, a higher cutoff or HSE06 moved the value at 300 K by under 2%. Twice the atoms moved Al₂O₃'s by 2%, and SiO₂'s by −1 ± 8%. VASP's force constants, with our own sum, agreed within 3% in two cells.", "cautions": ["Some of these results are doubtful; see the notes after them."], "at_300_k_w_per_m_k": 0.511, "its_standard_error_over_the_cells": 0.01, "by_cell_at_300_k_w_per_m_k": {"1": 0.473, "2": 0.572, "3": 0.494, "4": 0.525, "5": 0.511, "6": 0.49}, "thermal_diffusivity_at_300_k_mm2_per_s": 0.258, "by_temperature_w_per_m_k": {"100 K": 0.289, "150 K": 0.375, "200 K": 0.435, "250 K": 0.479, "300 K": 0.511, "400 K": 0.555, "500 K": 0.582, "600 K": 0.6}, "notes_on_the_results": {"cautions": ["In cells 5 and 6, some interpolated modes away from Γ are imaginary, and are left out."]}}, "minimum_thermal_conductivity": {"method": "Cahill and Pohl's formula, for comparison, with the speeds of sound from Voigt's averages of VASP's r²SCAN+rVV10 elastic constants. For those a learned potential proposed how the ions follow a strain.", "known_error": "For about 75 oxides and nitrides, the value at 300 K was a median 1.0 times the measured one, and 0.7 to 1.6 for eight in ten. Such cells' Young's moduli average about a fifth under the measured ones, so the speeds are probably a tenth low.", "longitudinal_and_transverse_speeds_km_per_s": [3.71, 2.13], "at_300_k_w_per_m_k": 0.7, "at_high_temperature_w_per_m_k": 0.75}, "thermodynamics": {"method": "Our harmonic sums over the same r²SCAN+rVV10 modes of our DFT code, at constant volume.", "known_error": "They weren't checked against measurements. They leave out anharmonicity, expansion, the glass transition and the configurational entropy.", "heat_capacity_j_per_g_k": {"100 K": 0.156, "150 K": 0.219, "200 K": 0.269, "250 K": 0.308, "300 K": 0.339, "400 K": 0.384, "500 K": 0.412, "600 K": 0.431}, "vibrational_entropy_at_300_k_j_per_k_and_mole_of_atoms": 20.4, "zero_point_energy_mev_per_atom": 80.1}, "vibrations": {"method": "Our sums over the same harmonic r²SCAN+rVV10 modes and Allen–Feldman diffusivities of our DFT code, with the cells pooled. A participation ratio is 1 where all atoms share a mode's energy equally.", "known_error": "They weren't checked against measurements. In four cells of various glasses, VASP's wavenumbers agreed within about 5 cm⁻¹ (root mean square). So small a cell describes the lowest band poorly, and overstates a localised mode's participation ratio.", "columns": ["per cent of the modes", "their mean diffusivity in mm²/s", "per cent of the conductivity at 300 K", "their mean participation ratio at Γ", "per cent of the infrared intensity at Γ, by the Born charges of every cell"], "by_wavenumber_per_cm": {"0 to 100": [14.1, 0.393, 30.5, 0.18, 1.5], "100 to 200": [15.7, 0.281, 23.6, 0.36, 5.5], "200 to 300": [13.1, 0.25, 16.3, 0.34, 8.4], "300 to 400": [11.8, 0.214, 11.2, 0.32, 6.3], "400 to 500": [11.5, 0.213, 9.3, 0.32, 11.8], "500 to 600": [8.4, 0.177, 4.9, 0.24, 7.6], "600 to 700": [3.7, 0.08, 0.8, 0.13, 3.6], "700 to 800": [2.8, 0.064, 0.4, 0.11, 3.2], "800 to 900": [4.8, 0.078, 0.6, 0.1, 12.6], "900 to 1000": [7.4, 0.153, 1.4, 0.15, 22.2], "1000 to 1100": [4.7, 0.205, 0.9, 0.12, 12.6], "1100 to 1200": [1.8, 0.131, 0.2, 0.05, 4.7]}}, "dielectric_response": {"method": "Perturbation theory in r²SCAN+rVV10 by our DFT code, on a shifted 2×2×2 mesh, with the ions' part from the harmonic modes at Γ. One soft mode can dominate that part in a cell, so these are medians over every cell.", "known_error": "These weren't themselves checked against measurements. In 356 oxide cells both constants were a median 2% above those of a method in VASP, whose static constant erred by about 25% against measured oxides. That one was 1.6 to 1.8 times too high for five of nine films with much La or Zr, and only 0.4 to 0.6 of the four highest measured constants, those of Nb₂O₅, SrTa₂O₆, LaLuO₃ and a bismuth borate.", "electronic_dielectric_constant": 3.57, "static_dielectric_constant": 14.8, "mean_born_charges_e": {"Bi": 3.91, "Hf": 4.74, "O": -2.09, "Si": 3.46}}, "run_times": ["r²SCAN+rVV10 relaxation, perturbation theory with a field and Allen–Feldman sums in our DFT code, 6 runs (101 atoms): 588 to 673 s each on 16 vCPUs (AMD EPYC)."]}